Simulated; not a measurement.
{"formula": "Hf2Rh2Sn", "space_group": "P4/mbm", "property": "plasma frequency and Fermi velocity", "method": {"name": "r²SCAN", "program": "The DFT code and BoltzTraP2 26.3.1", "known_error": "In our tests on 28 metals, its plasma frequencies missed the measured ones by 13% in the median and were mostly too high, most of all in the magnets Fe and FeSn, at 1.7 and 2.6 times the measured."}, "notes": ["BoltzTraP2 interpolated the bands from 735 irreducible k-points. The sums over the Fermi surface are at 300 K, without spin–orbit coupling. The plasma frequency is Drude's, unscreened. All electrons are taken to have one mean free path λ, which isn't calculated. Correlations that make electrons heavier are left out."], "structure": {"cell": {"a": 7.567, "c": 3.202}, "sites": [["Hf", "4g", 0.1635, 0.6635, 0], ["Rh", "4h", 0.3685, 0.8685, 0.5], ["Sn", "2b", 0, 0, 0.5]], "relaxed_in": "r²SCAN", "starting_structure": "a calculated one from the Open Quantum Materials Database"}, "values": {"plasma_frequency_eV": 3.21, "rms_fermi_velocity_1e5_m_per_s": 5.43, "resistivity_times_mean_free_path_1e-16_ohm_m2": 28.1, "lowest_plasma_frequency_eV": 2.67, "highest_plasma_frequency_eV": 4.08, "resistivity_times_mean_free_path_along_best_axis_1e-16_ohm_m2": 19.1, "resistivity_times_mean_free_path_along_worst_axis_1e-16_ohm_m2": 36.7}, "ground_state": {"method": "r²SCAN", "program": "dft", "energy_above_hull_meV_per_atom": 32, "magnetic_order": "none"}, "notes_on_the_results": {"notes": ["The plasma frequency is 2.67 eV in the ab plane and 4.08 along c, with a root mean square of 3.21. On their own k-mesh, these sums have 0.24 states per eV and atom at the Fermi level.", "The resistivity times λ is 36.7 × 10⁻¹⁶ Ω m² in the ab plane and 19.1 along c, with a harmonic mean of 28.1."]}, "run_times": {"this_property": ["r²SCAN single point with band energies (10 atoms, 252 k-points, bands at 54 k-points): 23 s on 4 vCPUs (AMD EPYC).", "r²SCAN single point with band energies, 6 runs (10 atoms, 252 k-points): from 12 s (bands at 126 k-points) to 30 s (bands at 735 k-points) on 16 vCPUs (AMD EPYC), summing to 2.0 min.", "BoltzTraP2, band interpolation and Boltzmann transport, 4 runs (10 atoms, 7 bands): from 4 s (54 irreducible k-points) to 7 s (735 irreducible k-points) on 4 vCPUs (AMD EPYC), summing to 20 s.", "Together these used 35 vCPU-minutes."]}}